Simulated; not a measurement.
{"formula": "C10H13AgO2S2", "space_group": "P-1", "property": "electric field gradients and quadrupole couplings", "method": {"name": "r²SCAN+rVV10", "program": "dft", "known_error": "In our tests on 74 crystals, 83 quadrupole couplings of various elements lay typically 10% from the measured ones, and within 25% four times in five, though small ones can be far off."}, "notes": ["The gradients are for atoms at rest. Vzz is the tensor's principal value of largest size. A coupling is the size of eQVzz/h, for the isotope's tabulated quadrupole moment Q (Stone, IAEA, INDC(NDS)-0833, 2021). A site's number counts its element's sites in the structure's order.", "Our tests had no ²H. Where water or a CH₃, NH₃ or NH₄ group turns, a measured coupling is an average, and can be far smaller.", "The remaining notes are on the crystal's structure and ground state.", "r²SCAN+rVV10 puts Cu's and Ag's filled d levels too high, so such a compound's gap is typically 0.6 to 1.1 eV too narrow, and can close."], "caution": "Some of these results are doubtful; see the notes after them.", "structure": {"cell": {"a": 6.802, "b": 7.504, "c": 12.241, "alpha": 77.03, "beta": 86.63, "gamma": 74.23}, "sites": [["Ag", "2i", 0.085, 0.1521, 0.4577], ["H", "2i", 0.0948, 0.2737, 1.0113], ["H", "2i", 0.1577, 0.2046, 0.8211], ["H", "2i", 0.1513, 0.3852, 0.1768], ["H", "2i", 0.1909, 0.3939, 0.6376], ["H", "2i", 0.2418, 0.7169, 0.8988], ["H", "2i", 0.3031, 0.5149, 0.5191], ["H", "2i", 0.338, 0.1622, 0.2133], ["H", "2i", 0.4091, 0.9262, 0.6281], ["H", "2i", 0.4135, 0.3788, 0.1584], ["H", "2i", 0.451, 0.8454, 0.1894], ["H", "2i", 0.4333, 0.8075, 0.5146], ["H", "2i", 0.4559, 0.3821, 0.6401], ["H", "2i", 0.5162, 0.7781, -0.0009], ["C", "2i", 0.0257, 0.751, 0.0327], ["C", "2i", 0.0102, 0.2104, 0.861], ["C", "2i", 0.1055, 0.8639, 0.3113], ["C", "2i", 0.1431, 0.8235, 0.196], ["C", "2i", 0.2151, 0.746, 0.9821], ["C", "2i", 0.3056, 0.4718, 0.6104], ["C", "2i", 0.3046, 0.3139, 0.2099], ["C", "2i", 0.3326, 0.8191, 0.1446], ["C", "2i", 0.3686, 0.7804, 0.0383], ["C", "2i", 0.4401, 0.7884, 0.6056], ["O", "2i", 0.0665, 0.1432, 0.6448], ["O", "2i", 0.2448, 0.9038, 0.3567], ["S", "2i", 0.2391, 0.6816, 0.6678], ["S", "2i", 0.3062, 0.3529, 0.3496]], "relaxed_in": "r²SCAN+rVV10", "starting_structure": "a measured one from the Crystallography Open Database"}, "values": {"sites": {"Ag": {"Vzz_1e21_V_per_m2": -6.34, "asymmetry": 0.81}, "H1": {"Vzz_1e21_V_per_m2": 2.92, "asymmetry": 0.07, "isotope": "2H", "quadrupole_coupling_size_MHz": 0.202, "highest_NQR_line_MHz": 0.155}, "H2": {"Vzz_1e21_V_per_m2": 2.9, "asymmetry": 0.04, "isotope": "2H", "quadrupole_coupling_size_MHz": 0.201, "highest_NQR_line_MHz": 0.152}, "H3": {"Vzz_1e21_V_per_m2": 2.81, "asymmetry": 0.05, "isotope": "2H", "quadrupole_coupling_size_MHz": 0.194, "highest_NQR_line_MHz": 0.148}, "H4": {"Vzz_1e21_V_per_m2": 2.66, "asymmetry": 0.04, "isotope": "2H", "quadrupole_coupling_size_MHz": 0.184, "highest_NQR_line_MHz": 0.139}, "H5": {"Vzz_1e21_V_per_m2": 2.82, "asymmetry": 0.06, "isotope": "2H", "quadrupole_coupling_size_MHz": 0.195, "highest_NQR_line_MHz": 0.149}, "H6": {"Vzz_1e21_V_per_m2": 2.76, "asymmetry": 0.05, "isotope": "2H", "quadrupole_coupling_size_MHz": 0.19, "highest_NQR_line_MHz": 0.145}, "H7": {"Vzz_1e21_V_per_m2": 2.75, "asymmetry": 0.03, "isotope": "2H", "quadrupole_coupling_size_MHz": 0.19, "highest_NQR_line_MHz": 0.144}, "H8": {"Vzz_1e21_V_per_m2": 2.68, "asymmetry": 0.01, "isotope": "2H", "quadrupole_coupling_size_MHz": 0.185, "highest_NQR_line_MHz": 0.139}, "H9": {"Vzz_1e21_V_per_m2": 2.79, "asymmetry": 0.04, "isotope": "2H", "quadrupole_coupling_size_MHz": 0.193, "highest_NQR_line_MHz": 0.146}, "H10": {"Vzz_1e21_V_per_m2": 2.89, "asymmetry": 0.03, "isotope": "2H", "quadrupole_coupling_size_MHz": 0.199, "highest_NQR_line_MHz": 0.151}, "H11": {"Vzz_1e21_V_per_m2": 2.6, "asymmetry": 0.02, "isotope": "2H", "quadrupole_coupling_size_MHz": 0.18, "highest_NQR_line_MHz": 0.136}, "H12": {"Vzz_1e21_V_per_m2": 2.7, "asymmetry": 0.03, "isotope": "2H", "quadrupole_coupling_size_MHz": 0.186, "highest_NQR_line_MHz": 0.141}, "H13": {"Vzz_1e21_V_per_m2": 2.91, "asymmetry": 0.07, "isotope": "2H", "quadrupole_coupling_size_MHz": 0.201, "highest_NQR_line_MHz": 0.154}, "C1": {"Vzz_1e21_V_per_m2": 2.86, "asymmetry": 0.19}, "C2": {"Vzz_1e21_V_per_m2": 3.21, "asymmetry": 0.1}, "C3": {"Vzz_1e21_V_per_m2": 3.62, "asymmetry": 0.28}, "C4": {"Vzz_1e21_V_per_m2": 2.55, "asymmetry": 0.43}, "C5": {"Vzz_1e21_V_per_m2": 3.23, "asymmetry": 0.07}, "C6": {"Vzz_1e21_V_per_m2": 2.94, "asymmetry": 0.09}, "C7": {"Vzz_1e21_V_per_m2": 2.79, "asymmetry": 0.12}, "C8": {"Vzz_1e21_V_per_m2": 3.2, "asymmetry": 0.11}, "C9": {"Vzz_1e21_V_per_m2": 2.87, "asymmetry": 0.19}, "C10": {"Vzz_1e21_V_per_m2": -2.77, "asymmetry": 0.94}, "O1": {"Vzz_1e21_V_per_m2": -10.9, "asymmetry": 0.79, "Vzz_axis": "at 83° to its shortest bond (to C)", "isotope": "17O", "quadrupole_coupling_size_MHz": 6.77, "highest_NQR_line_MHz": 1.85}, "O2": {"Vzz_1e21_V_per_m2": -12.5, "asymmetry": 0.53, "Vzz_axis": "at 86° to its shortest bond (to C)", "isotope": "17O", "quadrupole_coupling_size_MHz": 7.71, "highest_NQR_line_MHz": 2.2}, "S1": {"Vzz_1e21_V_per_m2": -22.1, "asymmetry": 0.69, "isotope": "33S", "quadrupole_coupling_size_MHz": 37.0, "highest_NQR_line_MHz": 19.9}, "S2": {"Vzz_1e21_V_per_m2": -22.4, "asymmetry": 0.67, "isotope": "33S", "quadrupole_coupling_size_MHz": 37.6, "highest_NQR_line_MHz": 20.2}}}, "ground_state": {"method": "r²SCAN+rVV10", "program": "dft", "energy_above_hull_meV_per_atom": 154, "magnetic_order": "none"}, "notes_on_the_results": {"notes": ["By Löwdin's projections, O1's p orbital along the axis of Vzz holds 1.80 electrons, and the two across it 1.53 each on average; O2's p orbital along the axis of Vzz holds 1.82 electrons, and the two across it 1.52 each on average. These counts move charge from anions to cations, so they compare only between sites with like neighbours, and to about 0.03 electron. In our tests such counts followed large changes of a gradient, but not always those of about 10%.", "Where the asymmetry is near 1, Vzz's sign and axis say little."]}, "run_times": {"this_property": ["r²SCAN+rVV10 single point with electric field gradients (56 atoms, 90 k-points): 18 s on 16 vCPUs (AMD EPYC).", "r²SCAN+rVV10 single point (56 atoms, 90 k-points): 52 s on 16 vCPUs (AMD EPYC).", "Together these used 19 vCPU-minutes."]}}